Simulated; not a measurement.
{"formula": "Ga2GeS", "space_group": "I-42d", "property": "quasiparticle band gap", "method": {"name": "G₀W₀ from r²SCAN, without phonons or spin–orbit coupling, but for the values that name the coupling", "program": "dft", "known_error": "In our tests on 44 semiconductors without heavy atoms, none an oxide, G₀W₀ from r²SCAN missed the measured band gap by 0.15 eV on average, and was more often too wide."}, "notes": ["For the gap with spin–orbit coupling, each band edge is moved as the coupling moves it in r²SCAN.", "The DFT code gives the quasiparticle levels, and our own scripts extrapolate them in plane waves and k-points and interpolate them onto a denser mesh of k-points.", "Coordinates of k are in the reciprocal axes of the conventional cell."], "caution": "Some of these results are doubtful; see the notes after them.", "values": {"band_gap_eV": 1.62, "gap_type": "direct, or nearly so", "valence_top_at": "Γ", "conduction_bottom_at": "Γ", "least_direct_gap_eV": 1.62, "numerical_error_eV": 0.06, "quasiparticle_weight_at_valence_top": 0.77, "quasiparticle_weight_at_conduction_bottom": 0.78, "gap_between_the_same_states_in_r²SCAN_eV": 1.18, "gap_between_the_same_states_with_bare_exchange_eV": 6.3, "band_gap_with_spin_orbit_eV": 1.6, "least_direct_gap_with_spin_orbit_eV": 1.6}, "structure": {"cell": {"a": 5.582, "c": 11.331}, "sites": [["Ga", "8d", 0.2438, 0.25, 0.125], ["Ge", "4a", 0, 0, 0], ["S", "4b", 0, 0, 0.5]], "relaxed_in": "r²SCAN", "starting_structure": "a calculated one from the Alexandria database"}, "ground_state": {"method": "r²SCAN", "program": "dft", "energy_above_hull_meV_per_atom": 11, "band_gap_eV": 1.18, "magnetic_order": "none"}, "notes_on_the_results": {"notes": ["Other k-points, in another valley or along a flat band, lie so near an edge in energy that whether the gap is direct is too close to tell. Taken at face value, the valence band is 0.05 eV lower at a point near k = (0.28, 0.28, 0) than at Γ.", "On 75 k-points, with the screening and the empty bands cut off at 100 eV, G₀W₀'s gap is an unconverged 1.71 eV. Extrapolating the mesh, from 32 and 75 points, changes that by +0.03 eV. Extrapolating the basis, by runs with harder PAW files and cutoffs of up to 260 eV on a coarser mesh, and by a remainder that is fitted to higher cutoffs in small cells, changes it by −0.12 eV. The numerical error is about ±0.06 eV, mostly from the basis."]}, "run_times": {"this_property": ["G₀W₀@r²SCAN quasiparticle energies with their ground state, 5 runs (8 atoms): from 9 s (4 k-points, 447 bands, 100 eV screening cutoff) to 1.9 min (4 k-points, 1,742 bands, 260 eV screening cutoff) on 4 vCPUs (Intel Xeon), summing to 4.0 min.", "G₀W₀@r²SCAN quasiparticle energies with their ground state (8 atoms, 75 k-points, 447 bands, 100 eV screening cutoff): 29 s on 16 vCPUs (Intel Xeon).", "r²SCAN single point with band energies, 2 runs (8 atoms, 75 k-points): 6 s (bands at 1 k-point) and 11 s (bands at 15 k-points) on 4 vCPUs (Intel Xeon).", "r²SCAN+SOC single point with band energies (8 atoms, 75 k-points, with a search for the band edges over many further k-points): 15 s on 16 vCPUs (Intel Xeon).", "Together these used 29 vCPU-minutes."]}}